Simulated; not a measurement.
{"fragment": "CH2CHC", "formula": "C3H3", "face": "tetragonal MoSi₂(112)", "about": "Part of a network of reactions for the thermal atomic layer deposition of MoSi2 on itself. The slab was cut from the crystal at rev-vdW-DF2's lattice (a = 3.215, c = 7.867 Å), and is 8.3 Å thick, with its lowest 57% of atoms held and Si outermost. In rev-vdW-DF2 it had the lowest surface energy of 19 endings of 9 low-index faces that aren't polar, each in its smallest cell, at chemical potentials midway between those of the film's equilibria with its two neighbouring solids. In rev-vdW-DF2's tests of this slab with Cl, CO and an adatom, a finer k-mesh than the energies' moved an energy of adsorption by up to 0.02 eV (1.8%), a wider cell (where the site was the same) by 0.03 eV (2.3%), and more held layers by 0.09 eV (7.4%), where the percentages are of those energies' mean size. Its outer atoms shift off their symmetric places, in patterns that lie within 0.02 eV a cell of one another. The film is taken to be this form of the crystal, though it may grow in another, or be amorphous.", "method": "Plane-wave PAW DFT. rev-vdW-DF2 made the structures and vibrations, from starts that learned potentials proposed, and r²SCAN+rVV10, optB88-vdW and RPBE are single points on those structures. optB88-vdW is close kin to rev-vdW-DF2, so their agreement shows little, and RPBE has no dispersion, so it binds large fragments too weakly. A star marks what is adsorbed. Each fragment is alone in its cell on a clean face, where a film that grows is crowded and rough. Energies are electronic, with no zero-point energy unless they say so. The slab is Mo24Si60, with its lowest 48 atoms held, in a cell of 1.24 nm² by 25 Å, with a dipole correction. Its k-mesh is 2×2 shifted for structures and 3×3 for energies, which are extrapolated from a Gaussian smearing of 0.2 eV. Each energy had a search for lower electronic states. rev-vdW-DF2's also tested for a magnet, and the other methods have spin only where it found one. Free molecules and solids were relaxed in rev-vdW-DF2 too, in cells and meshes of their own, and each method has one cutoff for them and the slab. Atoms count as bonded within 1.22 times the sum of their covalent radii plus 0.1 Å, and hollows of different stacking aren't told apart. Wavenumbers are with the slab held still, so by the reduced mass the stretch of a bond to one of its atoms is too low, by up to about half where that atom is much the lighter.", "search": "The learned potential PET-MAD relaxed 112 starts, which were made by docking it at random sites. It then tried 64 changes to the lowest. Another learned potential relaxed 144 more starts. DFT relaxed 4 of the proposed structures.", "known_errors": ["Against 9 binding energies of H, O and small molecules on Ru, Rh and Ir, derived from measurements, the mean absolute error was 0.33 eV (29% of the mean size) in rev-vdW-DF2, 0.49 (43%) in r²SCAN+rVV10, 0.33 (29%) in optB88-vdW and 0.29 (25%) in RPBE. In rev-vdW-DF2, all of them were too strong. RPBE's error is mostly that of NH₃ and two alkanes, which it binds too weakly or not at all. In rev-vdW-DF2, 7 differences between them of over 0.2 eV (0.61 on average) were 25% off, and 100% had the right sign. So rev-vdW-DF2 missed our pass mark (0.2 eV and 25%, with differences under 50% off and 85% right in sign). Trends between faces are barely tested. No measured case had a halogen, a precursor or a large ligand, or was on Mo or a compound.", "A random 75 early fragments were searched again, about three times as hard and from another seed. In rev-vdW-DF2 that found a state over 0.1 eV lower (3% of a mean formation energy) in 6 of them, by at most 0.8 eV. The larger ones among them had had about 50 to 65 starts on PET-MAD, where later ones have 112."], "first_starts_that_became_something_else_on_PET-MAD": {"cyclo[CCH2CH]*": 2, "CH2CCH*": 1}, "formation_energy_eV": {"reaction": "3 CH4(g) → CH2CHC* + 4.5 H2(g)", "rev-vdW-DF2": 2.56, "r²SCAN+rVV10": 2.83, "optB88-vdW": 2.56, "RPBE": 3.53, "range": "0.97 eV, 34% of their mean size (0.27 eV without RPBE)", "signs": "agree"}, "in_rev-vdW-DF2": {"bonded": "C to 1 Mo and 2 Si; C to 1 Mo; C to 1 Si", "bonds_to_the_slab_Å": {"C1–Si(s)": [1.87, 1.89], "C1–Mo(s)": [2.3], "C2–Mo(s)": [2.5], "C4–Si(s)": [1.91]}, "own_bonds_Å": {"C1–C2": 1.42, "C2–H3": 1.1, "C2–C4": 1.51, "C4–H5": 1.1, "C4–H6": 1.1}, "bader_charge_e": -2.16, "bader_charges_e": {"C1": -1.51, "C2": -0.12, "H3": 0.03, "C4": -0.63, "H5": 0.04, "H6": 0.03}, "work_function_eV": {"clean": 4.58, "with_it": 4.32}, "d_band_centre_of_the_bonded_atoms_when_clean_eV": -0.28, "largest_move_of_a_slab_atom_Å": 0.67, "poses_and_their_eV_above_it_on_the_structures_mesh": [["C to 1 Mo and 2 Si; C to 1 Mo; C to 1 Si", 0.0], ["C to 1 Mo and 2 Si; C to 1 Mo; C to 1 Si", 0.05], ["C to 1 Mo and 2 Si; C to 1 Mo; C to 1 Si", 0.2], ["C to 2 Si; C to 1 Si", 0.62]], "structure_Å": "C1 0.00 0.00 0.68; C2 -0.30 -1.22 1.32; H3 0.56 -1.77 1.74; C4 -1.63 -1.78 1.78; H5 -2.38 -1.01 1.99; H6 -1.53 -2.45 2.65; Mo(s) -0.07 -1.38 -1.16; Si(s) -1.04 1.14 -0.37; Si(s) 1.79 0.16 0.09; Si(s) -1.99 -2.60 0.10"}, "run_times": ["a search for a fragment's poses with the learned potential PET-MAD (90 atoms): 675 s on 16 vCPUs (AMD EPYC).", "relaxations with a learned potential, and not DFT (90 atoms): 19 s on one shared H100.", "rev-vdW-DF2 relaxation of a slab, 5 runs (84 to 90 atoms): 23 to 136 s each on 16 vCPUs (AMD EPYC).", "rev-vdW-DF2 single point on a slab, with a search for lower electronic states, 3 runs (84 to 90 atoms): 16 to 293 s each on 16 vCPUs (AMD EPYC).", "r²SCAN+rVV10 single point on a slab, with a search for lower electronic states, 2 runs (84 to 90 atoms): 92 to 163 s each on 16 vCPUs (AMD EPYC).", "optB88-vdW single point on a slab, with a search for lower electronic states, 2 runs (84 to 90 atoms): 29 to 68 s each on 16 vCPUs (AMD EPYC).", "RPBE single point on a slab, with a search for lower electronic states, 2 runs (84 to 90 atoms): 41 to 49 s each on 16 vCPUs (AMD EPYC).", "rev-vdW-DF2 force constants of an adsorbate by finite differences in the DFT code (90 atoms): 632 s on 16 vCPUs (AMD EPYC)."]}